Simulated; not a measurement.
{"formula": "ScAuAl", "space_group": "Pnma", "property": "plasma frequency and Fermi velocity", "method": {"name": "r²SCAN", "program": "Our DFT code and BoltzTraP2 26.3.1", "known_error": "In our tests on 28 metals, its plasma frequencies missed the measured ones by 13% in the median and were mostly too high, most of all in the magnets Fe and FeSn, at 1.7 and 2.6 times the measured."}, "notes": ["BoltzTraP2 interpolated the bands from 1078 irreducible k-points. The sums over the Fermi surface are at 300 K, without spin–orbit coupling. The plasma frequency is Drude's, unscreened. All electrons are taken to have one mean free path λ, which isn't calculated. Correlations that make electrons heavier are left out."], "values": {"plasma_frequency_eV": 3.62, "rms_fermi_velocity_1e5_m_per_s": 4.21, "resistivity_times_mean_free_path_1e-16_ohm_m2": 17.4, "lowest_plasma_frequency_eV": 2.92, "highest_plasma_frequency_eV": 4.42, "resistivity_times_mean_free_path_along_best_axis_1e-16_ohm_m2": 11.8, "resistivity_times_mean_free_path_along_worst_axis_1e-16_ohm_m2": 23.0}, "structure": {"cell": {"a": 6.746, "b": 4.322, "c": 7.599}, "sites": [["Sc", "4c", 0.0077, 0.25, 0.2025], ["Au", "4c", 0.2791, 0.25, 0.9062], ["Al", "4c", 0.1788, 0.25, 0.5794]], "relaxed_in": "r²SCAN", "starting_structure": "a calculated one from the Open Quantum Materials Database"}, "ground_state": {"method": "r²SCAN", "program": "our DFT code", "energy_above_hull_meV_per_atom": 6, "magnetic_order": "none"}, "repeats": [{"of": "a sum over the Fermi surface", "report": ["Fermi surface at 300 K, on the structure that our DFT code relaxed, by BoltzTraP2 on VASP's bands in r²SCAN without spin–orbit coupling.", "The plasma frequency is 4.41 eV along b, 3.33 along c and 2.93 along a, with a root mean square of 3.61. The root-mean-square velocity is 4.20 × 10⁵ m/s. On its own k-mesh and at 300 K, this sum has 0.52 states per eV and atom at the Fermi level.", "With one mean free path for all electrons, the resistivity times that path is 11.8 × 10⁻¹⁶ Ω m² along b, 22.5 along a and 23.1 along c, with a harmonic mean of 17.4.", "Each run chooses its own uniform k-mesh, which here has 7,056 points, so part of any difference from another run may be the mesh's."], "run_times": {"this_calculation": ["BoltzTraP2, band interpolation and Boltzmann transport, 4 runs (12 atoms, 6 bands): from 2 s (69 irreducible k-points) to 9 s (1,078 irreducible k-points) on 4 vCPUs (AMD EPYC), summing to 19 s."]}}], "notes_on_the_results": {"notes": ["The plasma frequency is 4.42 eV along b, 3.34 along c and 2.92 along a, with a root mean square of 3.62. On their own k-mesh, these sums have 0.52 states per eV and atom at the Fermi level.", "The resistivity times λ is 11.8 × 10⁻¹⁶ Ω m² along b, 22.6 along a and 23.0 along c, with a harmonic mean of 17.4.", "The remaining notes are on the crystal's structure and ground state.", "The crystal lies 6 meV per atom above another structure of this formula, one from the Materials Project in space group P-62c."]}, "run_times": {"this_property": ["Our DFT code, r²SCAN single point with band energies, 7 runs (12 atoms, 224 k-points): from 8 s (bands at 69 k-points) to 27 s (bands at 1,078 k-points) on 16 vCPUs (Intel Xeon), summing to 1.9 min.", "BoltzTraP2, band interpolation and Boltzmann transport, 4 runs (12 atoms, 7 bands): from 3 s (415 irreducible k-points) to 7 s (1,078 irreducible k-points) on 4 vCPUs (AMD EPYC), summing to 18 s.", "Together these used 32 vCPU-minutes."]}}